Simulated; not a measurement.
{"property": "XPS core-level shifts at a defect", "host": "quartz-type GeO₂", "formula": "GeO2", "space_group": "P3_121", "defect": "Al on a site of Ge next to Y on a site of Ge", "symbol": "Al_Ge–Y_Ge(0)", "charge": 0, "series": ["Core-level shifts of Al in quartz-type GeO₂", "Core-level shifts of Y in quartz-type GeO₂", "Core-level shifts of the host's atoms around a guest on a site of Ge next to Y on a site of Ge in quartz-type GeO₂"], "method": "Every value is calculated by DFT, and not measured, in the plane-wave PAW program VASP 6.6.1. The cell has 126 sites, on a lattice from r²SCAN in our DFT code, with one mean-value k-point, a cutoff of 410 eV, a finer grid for the density than usual and the PAW files Al_GW, Ge_d_GW, O and Y_sv. The start is the lowest state of this charge in an earlier search of many sites, shapes and spins, in r²SCAN and HSE06. Its relaxation is in the meta-GGA r²SCAN, as a closed shell. That state's bonds, charges and core levels are used to choose at most three atoms, within 5.5 Å of the defect. On that structure, r²SCAN, the screened hybrid HSE06 and the GGA PBEsol give each one's binding energy as the difference of two total energies (ΔSCF), without and with a whole core hole. Its electron leaves the cell, the valence electrons relax, and the atoms and the other core electrons are held. The hole has no spin, and there is no spin–orbit coupling. Such an energy holds a constant of the PAW file, so only its shift is given, from a reference in the same supercell. Our own code aligns each cell with the perfect one by its far atoms' core levels, and takes out the potential of a charged defect's images, as Kumagai and Oba's point charges (Phys. Rev. B 89, 195205) in the crystal's calculated static permittivity. Bader charges are from critic2, with the smooth valence density summed in the whole density's basins, so they can differ from all-electron ones. The warm-ups start from neutral atoms' density, which in a charged cell draws a harmless warning from VASP's mixer (BRMIX).", "definitions": "A positive shift is to a higher binding energy. It's that between two peaks of one sample, with one Fermi level, in the limit of few defects. A defect that moves the Fermi level also moves all the peaks together, which isn't counted. A charged defect's own potential is counted, with no screening by free carriers or by a nearby defect of the other sign. The initial-state part is from the Kohn–Sham core level in the ground state, and the screening part is the rest, which is negative where the electrons screen the hole better than at the reference. The final state is the one that an SCF with a closed shell reached, and there are no satellites, widths or intensities. Few atoms lie beside a dilute defect, so a shift doesn't show that its peak could be seen. A small v is a vacancy.", "lab_check": "This method missed its lab check, whose mark was a mean miss of 25%. On 36 shifts of a host's atom with one or two known bonds changed, r²SCAN's mean miss was 0.63 eV, or 56% of the measured shifts' mean size (59% in HSE06 and 52% in PBEsol). Of the 34 that were measured at 0.3 eV or more, it gave 33 the right sign and 1 almost no shift, but it gave the smaller shift of Si–H in silicon the wrong sign. All are lines of O, C, Si, Ge or As, so no metal's line was checked, and none was measured at a lone defect in a bulk crystal. They are of the same bond at a surface, at an interface or in a film, where its strain, screening and charge differ. Our shift was too large in 13 of the 14 where our defect was charged (mostly O–H), and too small in 15 of the 22 where it was neutral. On 6 shifts between two forms of a guest, mostly in heavily doped or implanted samples, r²SCAN's mean miss was 2.55 eV (89%), with every sign right. Most of that miss is from two shifts in SiO₂ between forms of opposite charge, which it made about 2.5 times too large.", "known_error": "In our tests in r²SCAN, a cell about twice as large moved 35 shifts at 16 charged defects by a mean 0.02 eV (1.5% of their mean size) and at most 0.08, and 12 shifts at 6 neutral ones by a mean 0.04 eV (6%) and at most 0.15, at a deep defect in silicon. A cutoff of 600 eV with harder PAW files for the light elements moved 20 shifts by a mean 0.01 eV (0.7%). Like atoms' core levels in the perfect cells differ by up to 0.04 eV, and mostly by under 0.01, so a shift of under 0.1 eV means little. Searching 61 defects again, with three times the random moves, found a lower state at 7 of their 183 stable charges (4%).", "notes": ["In our tests on a few gas molecules, the frozen core of this PAW file for Al put two Al 2p shifts a mean 0.15 eV (12%) off all-electron ΔSCF's in PySCF."], "lines": [{"line": "Al 2p", "atom": "Al2", "which": "the defect's own Al", "neighbours_in_r²SCAN": "4 O at 1.70 to 1.87 Å", "Bader_charge_in_r²SCAN_e": 2.49, "against": "the line of Al_Ge(-1) in the same crystal", "shift_eV": {"r²SCAN": 1.6, "HSE06": 1.66, "PBEsol": 1.53}, "agreement_between_methods": "The three methods agree on the sign. They span 0.13 eV, or 8% of their mean size.", "parts_in_r²SCAN_eV": {"initial_state": 1.66, "screening": -0.06}, "alignment_and_images_included_in_r²SCAN_eV": 0.59, "reference_sites_in_r²SCAN": [{"neighbours": "4 O at 1.75 Å", "Bader_charge_e": 2.5}]}, {"line": "Y 3d", "atom": "Y3", "which": "the defect's own Y", "neighbours_in_r²SCAN": "7 O at 2.05 to 2.64 Å", "Bader_charge_in_r²SCAN_e": 2.26, "against": "the line of Y_Ge(-1) in the same crystal", "shift_eV": {"r²SCAN": 1.51, "HSE06": 1.54, "PBEsol": 1.42}, "agreement_between_methods": "The three methods agree on the sign. They span 0.12 eV, or 8% of their mean size.", "parts_in_r²SCAN_eV": {"initial_state": 1.57, "screening": -0.06}, "alignment_and_images_included_in_r²SCAN_eV": 0.55, "reference_sites_in_r²SCAN": [{"neighbours": "4 O at 2.11 to 2.12 Å", "Bader_charge_e": 2.23}]}, {"line": "O 1s", "atom": "O4", "which": "the O whose bonds the defect changes most, or one of several such, which is bonded to the defect's own O", "neighbours_in_r²SCAN": "1 O at 1.50 Å, 1 Al at 1.87 Å and 1 Y at 2.26 Å", "Bader_charge_in_r²SCAN_e": -0.81, "against": "the line of O in the perfect crystal", "note": "With the hole the lowest empty level lies only 0.17 eV in PBEsol above the highest filled one, at this k-point. So some charge may have fallen towards that hole, or another final state may lie close by, and this shift is less sure.", "shift_eV": {"r²SCAN": 1.15, "HSE06": 1.26, "PBEsol": 1.1}, "agreement_between_methods": "The three methods agree on the sign. They span 0.16 eV, or 14% of their mean size.", "parts_in_r²SCAN_eV": {"initial_state": 1.15, "screening": 0.0}, "alignment_and_images_included_in_r²SCAN_eV": 0.03, "reference_sites_in_r²SCAN": [{"neighbours": "2 Ge at 1.75 to 1.76 Å", "Bader_charge_e": -1.26}]}], "structure_in_r²SCAN": {"shape": "One O lies between the sites, with 1 O at 1.50 Å, 1 Ge at 1.83 Å and 1 Y at 2.44 Å. One Al lies 0.50 Å from a 4-fold site of Ge, with 4 O at 1.70 to 1.87 Å. One Y lies between the sites, with 7 O at 2.05 to 2.64 Å. A 2-fold site of O is empty, 1.15 Å from the O, 4.19 Å from the Al and 3.15 Å from the Y. A 4-fold site of Ge is empty, 1.27 Å from the O, 3.28 Å from the Al and 1.43 Å from the Y. The two empty sites are 1.75 Å apart.", "largest_force_eV_per_Å": 0.03, "triplet_above_the_closed_shell_at_this_structure_and_k_point_eV": 3.13, "nearest_and_most_shifted_atoms": {"columns": "atom, x, y and z (Å from the defect's middle), Bader charge (e), and initial-state shift (eV; Al 2p, Ge 2p, O 1s and Y 3d) from its own site in the perfect crystal, or for one of the defect's own atoms from its reference", "rows": ["O1 -0.417 -0.259 -0.760 -0.65 +1.70", "Al2 -1.420 1.415 1.608 +2.49 +1.66", "Y3 1.374 0.427 0.754 +2.26 +1.57", "O4 -0.648 1.036 -0.048 -0.81 +1.15", "O5 -2.211 0.103 2.340 -1.43 -0.94", "O6 -2.198 2.889 1.220 -1.41 -0.92", "Ge7 -1.893 -0.617 -1.786 +2.49 +0.38", "O8 0.112 1.777 2.509 -1.43 -0.12", "O9 0.708 -1.378 1.557 -1.28 -1.48", "O10 2.682 -0.144 -0.714 -1.31 -1.47", "O11 3.131 0.156 2.288 -1.31 +0.61", "O12 -2.143 -2.263 -2.378 -1.24 +0.31", "O13 -2.984 -0.076 -0.560 -1.27 -0.17", "O14 2.977 2.497 1.089 -1.30 +0.70", "O15 -1.978 0.291 -3.276 -1.26 +0.08", "O16 0.552 -1.442 -4.270 -1.26 +0.00"]}, "references": {"Al_Ge(-1)": "One Al lies on a 4-fold site of Ge, with 4 O at 1.75 Å.", "Y_Ge(-1)": "One Y lies on a 4-fold site of Ge, with 4 O at 2.11 to 2.12 Å."}, "primitive_cell_Å": ["4.9873 0.0000 0.0000", "-2.4936 4.3191 0.0000", "0.0000 0.0000 5.6746"], "supercell_matrix": [[0, 1, -2], [2, -1, 0], [-3, -2, 0]], "nearest_image_Å": 12.4}, "run_times": ["r²SCAN relaxation in VASP, with core levels and a triplet's single point, 3 runs (126 atoms): 1,363 to 2,312 s each on 16 vCPUs (AMD EPYC, Intel Xeon).", "r²SCAN relaxation of the perfect cell in VASP, with core levels (126 atoms): 855 s on 16 vCPUs (AMD EPYC).", "r²SCAN single point in VASP, and its Bader charges in critic2, 4 runs (126 atoms): 336 to 512 s each on 16 vCPUs (AMD EPYC, Intel Xeon).", "r²SCAN single points without a core hole and with each, in VASP, from a semilocal warm-up, 4 runs (126 atoms): 526 to 1,002 s each on 16 vCPUs (AMD EPYC).", "HSE06 single point without a core hole, in VASP, from a semilocal warm-up, 4 runs (126 atoms): 1,163 to 1,866 s each on 16 vCPUs (AMD EPYC).", "HSE06 single point with a core hole, in VASP, from a semilocal warm-up, 6 runs (126 atoms): 1,053 to 1,950 s each on 16 vCPUs (AMD EPYC, Intel Xeon).", "PBEsol single points without a core hole and with each, in VASP, from a semilocal warm-up, 4 runs (126 atoms): 282 to 681 s each on 16 vCPUs (AMD EPYC).", "PBEsol single point without a core hole, in VASP, from a semilocal warm-up (126 atoms): 123 s on 16 vCPUs (AMD EPYC)."]}